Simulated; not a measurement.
{"series": "one dangling bond's passivants (at H112, a dangling bond on Ge, backed by three Si) in a stack of SiO₂ on relaxed Si₀.₇₅Ge₀.₂₅(001), by the passivant", "what_changes": "the passivant", "about": "These values are gathered from the members' own records, and the series may have further members that aren't given here. A pair of members is compared in the methods that have both. The methods disagree on it if two put it in opposite orders, each by more than any stated margin, and it's otherwise too close to tell if one is within that margin. Signs are counted likewise. A percentage is null where the mean size is within the margin. Agreement between methods doesn't show that they're right.", "quantities": [{"quantity": "the binding energy against the free atoms or radicals, in eV, with the Fermi level at mid-gap in Si₀.₇₅Ge₀.₂₅", "methods_and_checks": ["Plane-wave PAW DFT, with waves that fade out about a cutoff of 510 eV and end at 561, the one k-point (¼, ¼, ¼) and 0.01 eV of Gaussian smearing. The meta-GGA r²SCAN and the screened hybrid HSE06 each relaxed all the atoms, at a fixed lattice. The learned potential PET-MAD proposed the forms. Each defect is in its lowest held charge, and a group such as OH is whole unless a note says otherwise. A layer's band edges are calculated apart, in the same functional on a k-mesh, and lined up by the potential at its inner atoms. They are the bulk material's, and lack a thin layer's confinement, though a monolayer's are those of the lone sheet. A crystal's have r²SCAN's shift from spin–orbit coupling, which nothing else has, and a glass's lie in the tails of its bands. Against 10 measured activation energies of H₂'s reaction with dangling bonds and of the H's loss, with zero-point terms, HSE06 was 0.35 eV off on average (16% of their size). That missed our marks, but beat predicting no change between like cases. The others' mean misses were: HISS 0.36 eV (17%), r²SCAN 0.39 eV (18%). At the Si and Ge of a channel, its barriers counted from H₂ in the gas were on average 0.33 eV too low (21%), and its energies to free an H atom 0.48 eV too high (18%). Some of the measured barriers count from H₂ dissolved in the oxide, which could move that first error by 0.1 eV (6%) either way. Those are all in Si, SiGe, SiC or SiO₂, and no other material's, passivant's or step's energy was checked. r²SCAN's anharmonic X–H stretches were on average 2.6% from 12 measured ones, some of them on free surfaces. That failed our check, as it did no better between like cases than predicting no change. Against 10 measured levels of dangling bonds at Si and SiC under SiO₂, HSE06 was 0.58 eV off on average (28% of the gap). That failed our check, as it did no better between like cases than predicting no change. On Si its +1/0 levels were on average 0.31 eV too low (28%), and its 0/−1 levels 0.13 eV too high (12%). On SiC those of a C adatom over a second-layer C, which may not be the measured centre, were 2.01 eV too high (62%). Against 46 measured levels of main-group defects in bulk crystals, placed in the middle of such stacks' channels, HSE06 gave a value for 43, and was 0.13 eV off on average (7% of the gap). That missed our marks, but beat predicting no change between like cases. Against 24 measured levels of transition metals placed likewise, HSE06 was 0.18 eV off on average (13% of the gap). That passed our check. Against 9 measured levels in insulators, which are less surely assigned, HSE06 gave a value for 7, and was 0.54 eV off on average (8% of the insulator's calculated gap), mostly too low. That missed our marks, but beat predicting no change between like cases. Against 36 measured valence offsets at insulators, HSE06 was 0.73 eV off on average (36% of their size), mostly too low. That missed our marks, but beat predicting no change between like cases. HSE06's isotropic hyperfine couplings were a median of 22% from 9 measured ones. That missed our marks, but beat predicting no change between like cases. On SiO₂ on relaxed Si₀.₇₅Ge₀.₂₅(001): The alloy's order has two planes of pure Si and two of half Ge in turn, which a trend with depth will follow."], "members": [{"member": "F", "note": "The stack was built round an H atom at this site, so a larger passivant may have less room than one that was there as the insulator grew.", "HSE06": 4.52, "HISS": 4.6, "r²SCAN": 4.67}, {"member": "H", "HSE06": 3.14, "HISS": 3.22, "r²SCAN": 3.17}], "agreement": {"margin": 0.05, "all methods": {"on_each_member's_sign": {"agree": 2, "disagree": 0}, "on_each_pair's_order": {"agree": 1, "disagree": 0}}, "HISS against HSE06": {"on_each_member's_sign": {"agree": 2, "disagree": 0}, "on_each_pair's_order": {"agree": 1, "disagree": 0}, "mean_difference": 0.08, "mean_absolute_difference_as_percent_of_the_mean_size": 2.1, "mean_absolute_difference_in_changes_between_members_as_percent_of_their_mean_size": 0.0}, "r²SCAN against HSE06": {"on_each_member's_sign": {"agree": 2, "disagree": 0}, "on_each_pair's_order": {"agree": 1, "disagree": 0}, "mean_difference": 0.09, "mean_absolute_difference_as_percent_of_the_mean_size": 2.3, "mean_absolute_difference_in_changes_between_members_as_percent_of_their_mean_size": 8.7}}}, {"quantity": "the energy that passivation takes up, in eV, with atoms exchanged with their elements and the Fermi level at mid-gap in Si₀.₇₅Ge₀.₂₅", "methods_and_checks": ["Plane-wave PAW DFT, with waves that fade out about a cutoff of 510 eV and end at 561, the one k-point (¼, ¼, ¼) and 0.01 eV of Gaussian smearing. The meta-GGA r²SCAN and the screened hybrid HSE06 each relaxed all the atoms, at a fixed lattice. The learned potential PET-MAD proposed the forms. Each defect is in its lowest held charge, and a group such as OH is whole unless a note says otherwise. A layer's band edges are calculated apart, in the same functional on a k-mesh, and lined up by the potential at its inner atoms. They are the bulk material's, and lack a thin layer's confinement, though a monolayer's are those of the lone sheet. A crystal's have r²SCAN's shift from spin–orbit coupling, which nothing else has, and a glass's lie in the tails of its bands. Against 10 measured activation energies of H₂'s reaction with dangling bonds and of the H's loss, with zero-point terms, HSE06 was 0.35 eV off on average (16% of their size). That missed our marks, but beat predicting no change between like cases. The others' mean misses were: HISS 0.36 eV (17%), r²SCAN 0.39 eV (18%). At the Si and Ge of a channel, its barriers counted from H₂ in the gas were on average 0.33 eV too low (21%), and its energies to free an H atom 0.48 eV too high (18%). Some of the measured barriers count from H₂ dissolved in the oxide, which could move that first error by 0.1 eV (6%) either way. Those are all in Si, SiGe, SiC or SiO₂, and no other material's, passivant's or step's energy was checked. r²SCAN's anharmonic X–H stretches were on average 2.6% from 12 measured ones, some of them on free surfaces. That failed our check, as it did no better between like cases than predicting no change. Against 10 measured levels of dangling bonds at Si and SiC under SiO₂, HSE06 was 0.58 eV off on average (28% of the gap). That failed our check, as it did no better between like cases than predicting no change. On Si its +1/0 levels were on average 0.31 eV too low (28%), and its 0/−1 levels 0.13 eV too high (12%). On SiC those of a C adatom over a second-layer C, which may not be the measured centre, were 2.01 eV too high (62%). Against 46 measured levels of main-group defects in bulk crystals, placed in the middle of such stacks' channels, HSE06 gave a value for 43, and was 0.13 eV off on average (7% of the gap). That missed our marks, but beat predicting no change between like cases. Against 24 measured levels of transition metals placed likewise, HSE06 was 0.18 eV off on average (13% of the gap). That passed our check. Against 9 measured levels in insulators, which are less surely assigned, HSE06 gave a value for 7, and was 0.54 eV off on average (8% of the insulator's calculated gap), mostly too low. That missed our marks, but beat predicting no change between like cases. Against 36 measured valence offsets at insulators, HSE06 was 0.73 eV off on average (36% of their size), mostly too low. That missed our marks, but beat predicting no change between like cases. HSE06's isotropic hyperfine couplings were a median of 22% from 9 measured ones. That missed our marks, but beat predicting no change between like cases. On SiO₂ on relaxed Si₀.₇₅Ge₀.₂₅(001): The alloy's order has two planes of pure Si and two of half Ge in turn, which a trend with depth will follow."], "members": [{"member": "F", "note": "The stack was built round an H atom at this site, so a larger passivant may have less room than one that was there as the insulator grew.", "HSE06": -3.75, "HISS": -3.95, "r²SCAN": -3.81}, {"member": "H", "HSE06": -0.88, "HISS": -0.96, "r²SCAN": -0.83}], "agreement": {"margin": 0.05, "all methods": {"on_each_member's_sign": {"agree": 2, "disagree": 0}, "on_each_pair's_order": {"agree": 1, "disagree": 0}}, "HISS against HSE06": {"on_each_member's_sign": {"agree": 2, "disagree": 0}, "on_each_pair's_order": {"agree": 1, "disagree": 0}, "mean_difference": -0.14, "mean_absolute_difference_as_percent_of_the_mean_size": 6.0, "mean_absolute_difference_in_changes_between_members_as_percent_of_their_mean_size": 4.2}, "r²SCAN against HSE06": {"on_each_member's_sign": {"agree": 2, "disagree": 0}, "on_each_pair's_order": {"agree": 1, "disagree": 0}, "mean_difference": -0.005, "mean_absolute_difference_as_percent_of_the_mean_size": 2.4, "mean_absolute_difference_in_changes_between_members_as_percent_of_their_mean_size": 3.8}}}]}